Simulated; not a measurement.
{"formula": "Hf3CoIn", "space_group": "P2_1/m", "property": "optical response and colour of a metal", "method": {"name": "r²SCAN", "program": "dft", "known_error": "In our tests on 21 metals, its reflectance near 633 nm missed the measured one by 4 percentage points in the median, but by 19 to 28 in copper, TiN and AuAl₂, and in an earlier test by 38 in VN."}, "notes": ["The spectrum is that of independent particles, without local fields or spin–orbit coupling. The free electrons' damping isn't calculated, but taken as 0.1 eV. The transitions between bands are smeared by 0.1 eV, and their lifetimes, which would smooth peaks and dips, are left out.", "A reflectance is a flat surface's at normal incidence, and the colour is that of its mirror reflection in daylight. They and ε are means over polarisations. The film is free-standing and has that mean ε, and the sunlight is AM1.5G. The sphere is far smaller than the wavelength, and a value for a range is a mean over photon energy.", "The lowest plasmon is taken as the first energy at which ε₁ rises through zero with an ε₂ under 2, or under 5 if that zero is sharp. The strongest peak of energy loss can lie far higher. Over 8 eV ε₁ often grazes zero, so the plasmon can be many eV wide, and another zero could have counted. Its energy hasn't been tested against measurement.", "The remaining notes are on the crystal's structure and ground state.", "r²SCAN puts the magnetic metals Cr, Fe and Co too low in energy beside many of their compounds, so one that has been made can seem unstable, most of all where that element is among its competing phases."], "structure": {"cell": {"a": 7.26, "b": 3.328, "c": 8.403, "beta": 102.15}, "sites": [["Hf", "2e", 0.1189, 0.25, 0.143], ["Hf", "2e", 0.6787, 0.25, 0.0874], ["Hf", "2e", 0.8156, 0.25, 0.4877], ["Co", "2e", 0.1124, 0.25, 0.7227], ["In", "2e", 0.5283, 0.25, 0.7057]], "relaxed_in": "r²SCAN", "starting_structure": "a calculated one from the Alexandria database"}, "values": {"unscreened_plasma_energy_of_free_electrons_eV": 3.0, "least_unscreened_plasma_energy_over_polarisations_eV": 1.79, "polarisation_of_plasmon_and_onset": "in the direction in which the crystal conducts best", "lowest_plasmon_eV": 15.73, "interband_onset_eV": null, "reflectance_percent": {"450 nm": 53, "550 nm": 50, "633 nm": 52, "650 nm": 53}, "permittivity_at_633_nm": {"ε1": 2.7, "ε2": 21}, "interband_ε2": {"0.5 eV": 68, "0.75 eV": 47, "1 eV": 34, "1.25 eV": 27, "1.5 eV": 24, "2 eV": 20, "3 eV": 17, "5 eV": 8.8}, "colour_CIELAB": {"L*": 77, "a*": 2, "b*": -1, "C*": 2}, "sunlight_absorbed_by_an_opaque_piece_percent": 44, "daylight_through_a_10_nm_film_percent": 22, "width_of_hyperbolic_range_eV": 0.0, "absorption_of_a_small_sphere_in_water_um2_per_um3": {"400 to 700 nm": 13, "700 to 1350 nm": 5.2}, "mean_interband_ε2_from_800_to_2500_nm": 38}, "ground_state": {"method": "r²SCAN", "program": "dft", "energy_above_hull_meV_per_atom": 110, "magnetic_order": "none"}, "notes_on_the_results": {"notes": ["The free electrons' plasma energy is 3.00 eV (4.1 along b, 2.7 nearly perpendicular to the ab plane and 1.8 at 7° from a). The plasmon is given for light polarised in the direction in which the crystal conducts best. That polarisation's ε₁ first rises through zero at 1.60 eV, but with an ε₂ of 20 that is too damped to count as a plasmon. The lowest zero that is sharp, or has little loss, is the plasmon at 15.73 eV.", "For light polarised in the direction in which the crystal conducts best, the ε₂ of the transitions between bands is already over 1 at 0.3 eV, the lowest energy that is looked at, so no onset is given. A clear window, in which it stays under 1 just above the plasmon, is looked for only where the plasmon lies under 5 eV.", "At 633 nm, depending on the polarisation, the reflectance runs from 50 to 56%, a contrast of 6 points.", "The absorption of a small sphere of it in water has no strong, clear peak between 0.5 and 5 eV, but rises to 59 μm² per μm³ by 5 eV. The sphere's plasmon needs ε₁ near −3.5 and a small ε₂.", "From 0.3 eV, the lowest energy that is looked at, to 1.60 eV, ε₁ is negative for one polarisation and positive for another, and that is the widest of several such stretches. But to count as hyperbolic it has to be larger in size than ε₂ in both, and no such range is 0.05 eV wide. Within that stretch it comes nearest at 0.34 eV, where ε is −111 + 123i along b and 37 + 91i at 3° from a."]}, "run_times": {"this_property": ["r²SCAN single point with independent-particle optics (10 atoms, 270 k-points, 209 bands, k·p interpolation between the k-points): 6.4 min on 4 vCPUs (Intel Xeon)."]}}